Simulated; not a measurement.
{"formula": "Ta5Ru6Cu", "space_group": "Immm", "property": "electric field gradients and quadrupole couplings", "method": {"name": "r²SCAN", "program": "dft", "known_error": "In our tests on 74 crystals, 83 quadrupole couplings of various elements lay typically 10% from the measured ones, and within 25% four times in five, though small ones can be far off."}, "notes": ["The gradients are for atoms at rest. Vzz is the tensor's principal value of largest size. A coupling is the size of eQVzz/h, for the isotope's tabulated quadrupole moment Q (Stone, IAEA, INDC(NDS)-0833, 2021). A site's number counts its element's sites in the structure's order.", "Spin–orbit coupling is left out, which can move the gradients at and beside Ta. In our tests it moved some heavy elements' by next to nothing, and Bi's in Bi₂Se₃ by over half."], "caution": "Some of these results are doubtful; see the notes after them.", "structure": {"cell": {"a": 4.412, "b": 6.256, "c": 13.212}, "sites": [["Ta", "2a", 0, 0, 0], ["Ta", "4i", 0, 0, 0.3406], ["Ta", "4j", 0.5, 0, 0.1651], ["Ru", "4h", 0, 0.251, 0.5], ["Ru", "8l", 0, 0.2489, 0.1691], ["Cu", "2d", 0.5, 0, 0.5]], "relaxed_in": "r²SCAN", "starting_structure": "a calculated one from the Alexandria database"}, "values": {"sites": {"Ta1": {"Vzz_1e21_V_per_m2": 14.0, "asymmetry": 0.99, "isotope": "181Ta", "quadrupole_coupling_size_MHz": 1075, "highest_NQR_line_MHz": 206}, "Ta2": {"Vzz_1e21_V_per_m2": -6.51, "asymmetry": 0.91, "isotope": "181Ta", "quadrupole_coupling_size_MHz": 499, "highest_NQR_line_MHz": 97.3}, "Ta3": {"Vzz_1e21_V_per_m2": -1.49, "asymmetry": 0.43, "isotope": "181Ta", "quadrupole_coupling_size_MHz": 114, "highest_NQR_line_MHz": 23.9}, "Ru1": {"Vzz_1e21_V_per_m2": 3.72, "asymmetry": 0.63, "isotope": "101Ru", "quadrupole_coupling_size_MHz": 41.4, "highest_NQR_line_MHz": 11.6}, "Ru2": {"Vzz_1e21_V_per_m2": -2.23, "asymmetry": 0.65, "isotope": "101Ru", "quadrupole_coupling_size_MHz": 24.8, "highest_NQR_line_MHz": 6.95}, "Cu": {"Vzz_1e21_V_per_m2": -0.36, "asymmetry": 0.48, "Vzz_axis": "along a", "isotope": "63Cu", "quadrupole_coupling_size_MHz": 1.9, "highest_NQR_line_MHz": 0.983}}}, "ground_state": {"method": "r²SCAN", "program": "dft", "energy_above_hull_meV_per_atom": 6, "magnetic_order": "none"}, "notes_on_the_results": {"notes": ["At Cu, a coarser mesh of k-points changes the gradient by 9%.", "By Löwdin's projections, Cu's d orbitals hold 9.73 electrons, and dxy + dx²−y² − (dxz + dyz)/2 − dz² is 0.00, with z along the axis of Vzz. These counts move charge from anions to cations, so they compare only between sites with like neighbours, and to about 0.03 electron. A positive imbalance makes Vzz more positive, but uneven p orbitals, which aren't counted, often outweigh it.", "At Ta1, Ta2, Ta3, Ru1 and Ru2, a coarser mesh of k-points may change the gradient by up to a quarter, or by 0.04 × 10²¹ V/m² where it is small.", "Where the asymmetry is near 1, Vzz's sign and axis say little."]}, "run_times": {"this_property": ["r²SCAN single point with electric field gradients (12 atoms, 1,080 k-points): 22 s on 16 vCPUs (AMD EPYC).", "r²SCAN single point with electric field gradients (12 atoms, 480 k-points): 37 s on 4 vCPUs (AMD EPYC).", "r²SCAN single point (12 atoms, 480 k-points): 52 s on 4 vCPUs (AMD EPYC).", "Together these used 12 vCPU-minutes."]}}